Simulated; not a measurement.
{"what": "The passage of one Hf atom through monolayer h-BN with a single B vacancy.", "series": ["Metals through monolayer h-BN with a single B vacancy (the metal changes)", "Hf through openings in monolayer h-BN (the opening changes)"], "method": "Plane-wave PAW DFT in our DFT code, with a smooth cutoff about 510 eV, Gaussian smearing of 0.01 eV, a dipole correction and a search for lower electronic states at each minimum and top. Structures, and every value that names no other method, are from r²SCAN+rVV10 on Γ alone, at its own lattice constant. The values of HSE06+rVV10, rev-vdW-DF2, RPBE are single points at those structures, and not their own minima or saddles. HSE06's rVV10 has our DFT code's own fitted damping. RPBE has no dispersion. The periodic cell is neutral, with one guest, and the sheet free-standing, with no substrate, metal film or field. Energies are static, with no zero-point or thermal terms, and with collinear spin and no spin–orbit coupling.", "search": "The learned potential PET-MAD-S 1.6 proposed the structures: it dropped the atom on up to ten spots of each face (or of one, where they're alike) and put it at 16 random places in the sheet, all within 2.3 Å of the defect's middle, and relaxed 15 ways through, of which 1 had its minima relaxed in DFT. The minima and tops given here were then relaxed in r²SCAN+rVV10, with every atom free and the cell fixed, the tops by a climbing elastic band. The atom was also dropped into the widest channel in r²SCAN+rVV10 itself. The path is the lowest over all those hops, which may be joined through copies by symmetry. Hops that looked far lower than the highest weren't climbed. No path was tried on which the atom stays behind in place of one of the sheet's, so a lower route may exist.", "lab_check": "The barriers are unchecked, as we found no measured one for a metal's passage through a known opening. Against related measurements, mostly on supported sheets or bulk crystals, r²SCAN+rVV10 missed two of our marks. Taking a top under the free atom's energy plus 0.3 eV as passable, it gave 4 of 5 reported outcomes (3 of them inferred with DFT's help), but not the only one that was blocked, Au at bilayer silica. For K on graphene it gave a binding 46% (0.46 eV) stronger, and a height just over 7% lower, than those on graphite, against marks of 25% and 7%. It met our marks on 6 bond lengths in graphene's holes (1.2% off on average; 4 are EXAFS fits of N-doped carbon powders) and on adatoms' sites and magnetism (5 of 6 right, but not Co's site).", "known_errors": "The search can miss a lower path or minimum. A second one, with other random starts and twice the effort, moved 5 of 58 random cases' barriers by over 0.1 eV: one down by 0.4 eV (53%), and four up by 8 to 14%. Another learned potential led DFT to a barrier over 0.1 eV lower in 2 of 27 (by 4 to 5%), and to such a deeper minimum in 1 of 28 (by 7% of its binding). Cells about twice as large moved 10 barriers by 0.05 eV on average (1.5% of their mean, but 45% of the smallest), and their binding energies by up to 7%, though the cases that depend most on the k-mesh weren't among them. In 4 cases VASP, on the same structures, differed by up to 0.02 eV in the barrier (at most 8%) and up to 0.13 eV in the binding energy (29% of that one).", "definitions": "A minimum counts if the guest has pulled none of the sheet's atoms from its place and lies within 3.1 Å of the defect's axis, or else only where no other was found. A landing is the lowest such one that an atom dropped from that side relaxed into, which can lie within the sheet, or at which the proposed paths stopped at over 0.5 Å from the middle on that side, if the way from there has the same top. A barrier is the path's top over that landing, so it leaves out the energy to get away again afterwards. The binding energy is the free atom's and the empty sheet's, less that of the deepest minimum that counts, which needn't lie on the path. A height is over the sheet's middle plane, as that lies about the atom. The solid metal is hcp Hf.", "empty_sheet": {"cell": "N36B35", "unstrained_lattice_constant_A": 2.499, "faces_are_alike": true, "widest_straight_channel_radius_to_the_nuclei_A": 1.56, "buckling_A": 0.51, "cell_moment_muB": {"r²SCAN+rVV10": 1.0, "HSE06+rVV10": 1.0, "rev-vdW-DF2": 1.0, "RPBE": 1.0}, "highest_filled_and_lowest_empty_level_from_the_upper_vacuum_eV": {"r²SCAN+rVV10": [-6.07, -4.8], "HSE06+rVV10": [-6.62, -4.47]}, "about": "This is the lowest form that was found from starts near the plain cut. One whose atoms have hopped to other sites could be lower.", "largest_move_as_the_opening_relaxed_A": 0.3}, "free_atom_moment_muB": {"r²SCAN+rVV10": 2.0, "HSE06+rVV10": 2.0, "rev-vdW-DF2": 2.0, "RPBE": 2.0}, "outcome": "In r²SCAN+rVV10 the opening holds the atom 11.9 eV more tightly than the perfect sheet does, so getting away costs more than passing.", "energies": {"barrier_from_above_eV": {"r²SCAN+rVV10": 2.18, "HSE06+rVV10": 2.27, "rev-vdW-DF2": 2.12, "RPBE": 2.06}, "binding_energy_eV": {"r²SCAN+rVV10": 12.72, "HSE06+rVV10": 12.93, "rev-vdW-DF2": 12.5, "RPBE": 11.73}, "top_over_the_free_atom_eV": {"r²SCAN+rVV10": -10.54, "HSE06+rVV10": -10.67, "rev-vdW-DF2": -10.37, "RPBE": -9.67}, "deepest_minimum_over_the_solid_metal_eV": {"r²SCAN+rVV10": -6.04}, "top_over_the_solid_metal_eV": {"r²SCAN+rVV10": -3.86}, "deepest_minimum_over_an_adatom_on_the_perfect_sheet_eV": {"r²SCAN+rVV10": -11.86, "HSE06+rVV10": -12.15, "rev-vdW-DF2": -11.72, "RPBE": -11.61}, "top_over_an_adatom_on_the_perfect_sheet_eV": {"r²SCAN+rVV10": -9.68, "HSE06+rVV10": -9.89, "rev-vdW-DF2": -9.6, "RPBE": -9.55}}, "agreement": {"barrier_from_above": "The 4 functionals span 0.21 eV (10% of r²SCAN+rVV10's value), and agree on the sign.", "binding_energy": "The 4 functionals span 1.20 eV (9% of r²SCAN+rVV10's value), and agree on the sign.", "top_over_the_free_atom": "The 4 functionals span 1.00 eV (9% of r²SCAN+rVV10's value), and agree on the sign."}, "rates": {"about": "log₁₀ of the passages a second of an atom at the upper landing, by Arrhenius's law with an assumed, and not calculated, attempt frequency of 10¹³ per second. It leaves out getting away on the far side, and the atom's leaving by easier ways.", "at_100_C": {"r²SCAN+rVV10": -16.4, "HSE06+rVV10": -17.7, "rev-vdW-DF2": -15.6, "RPBE": -14.8, "spread_in_decades": 2.8}, "at_400_C": {"r²SCAN+rVV10": -3.3, "HSE06+rVV10": -4.0, "rev-vdW-DF2": -2.9, "RPBE": -2.4, "spread_in_decades": 1.6}}, "landing_from_above": {"height_A": 1.39, "nearest_neighbours_A": {"N": [1.97, 1.97, 1.97]}, "guest_hirshfeld_moment_muB": 0.9, "guest_bader_charge_e": 1.7, "largest_move_of_a_sheet_atom_A": 1.01, "cell_moment_muB": {"r²SCAN+rVV10": 1.0, "HSE06+rVV10": 1.0, "rev-vdW-DF2": 1.0, "RPBE": 1.0}, "highest_filled_and_lowest_empty_level_from_the_upper_vacuum_eV": {"r²SCAN+rVV10": [-3.48, -1.85], "HSE06+rVV10": [-3.77, -1.74]}}, "top_of_the_path": {"height_A": 0.41, "nearest_neighbours_A": {"N": [1.94, 1.94, 1.94], "B": [2.69, 2.69, 2.69, 2.69, 2.69, 2.69]}, "guest_hirshfeld_moment_muB": 0.79, "guest_bader_charge_e": 1.86, "largest_move_of_a_sheet_atom_A": 1.48, "cell_moment_muB": {"r²SCAN+rVV10": 1.0, "HSE06+rVV10": 1.0, "rev-vdW-DF2": 1.0, "RPBE": 1.0}, "highest_filled_and_lowest_empty_level_from_the_upper_vacuum_eV": {"r²SCAN+rVV10": [-4.22, -2.22], "HSE06+rVV10": [-4.44, -2.17]}, "energy_of_bending_the_sheet_alone_eV": 1.88}, "path": {"about": "From above to below, in r²SCAN+rVV10. Energies count from the landing from above, and the images' include the smearing's entropy.", "steps": [{"minimum_eV": 0.0, "height_A": 1.39, "nearest_neighbours_A": {"N": [1.97, 1.97, 1.97]}}, {"hop": "climbed", "top_eV": 2.18, "images_height_A": [1.39, 0.41, -0.66, -1.02, -1.2, -1.34, -1.39], "images_eV": [0.0, 2.18, 1.21, 0.77, 0.51, 0.16, 0.0], "images_cell_moment_muB": [1.0, 1.0, 1.0, 1.0, 1.0, 1.0, 1.0]}, {"minimum_eV": 0.0, "height_A": -1.39, "nearest_neighbours_A": {"N": [1.97, 1.97, 1.97]}}], "crosses_this_far_from_the_axis_A": 0.0}, "structures": {"about": "Cartesian positions in Å, from r²SCAN+rVV10, of the guest and of 24 of the sheet's atoms about its way.", "cell": [[14.996, 0.0, 0.0], [-7.498, 12.987, 0.0], [0.0, 0.0, 14.0]], "empty": ["N 1.34 -0.78 0.00", "B -1.26 2.16 0.10", "N 0.02 1.59 0.26", "N -1.25 3.62 0.09", "B 1.22 -2.18 0.00", "N 2.50 -2.89 0.01", "B 2.50 0.03 0.00", "N 3.75 -0.72 -0.01", "B 1.28 2.18 0.10", "N 2.52 1.46 0.01", "B 0.00 4.34 0.08", "N 1.26 3.63 0.08", "B 3.74 -2.16 0.00", "B 3.76 2.18 0.00", "N -3.76 -0.73 -0.09", "B -3.75 -2.17 -0.08", "N -2.51 -2.91 -0.08", "B -2.50 0.01 -0.10", "N -1.37 -0.81 -0.26", "B -3.75 2.16 0.00", "N -2.50 1.44 0.00", "B 0.00 -4.35 0.00", "B -1.25 -2.20 -0.10", "N -0.01 -2.91 -0.02"], "landing_from_above": ["Hf -0.01 0.00 1.83", "N 1.43 -0.83 0.77", "B -1.26 2.23 0.38", "N 0.00 1.65 0.76", "N -1.26 3.63 0.06", "B 1.30 -2.21 0.39", "N 2.52 -2.91 0.07", "B 2.56 -0.02 0.40", "N 3.78 -0.72 0.08", "B 1.26 2.23 0.39", "N 2.50 1.44 0.35", "B 0.00 4.34 -0.01", "N 1.26 3.63 0.06", "B 3.76 -2.17 0.00", "B 3.75 2.16 0.10", "N -3.78 -0.72 0.04", "B -3.76 -2.17 -0.03", "N -2.51 -2.91 0.04", "B -2.56 -0.02 0.37", "N -1.43 -0.83 0.75", "B -3.75 2.16 0.08", "N -2.50 1.44 0.33", "B 0.00 -4.33 0.08", "B -1.30 -2.21 0.37", "N 0.00 -2.89 0.33"], "top_of_the_path": ["Hf 0.00 0.00 1.06", "N 1.68 -0.97 1.18", "B -1.27 2.33 0.62", "N 0.00 1.93 1.18", "N -1.27 3.66 0.07", "B 1.38 -2.26 0.62", "N 2.53 -2.93 0.07", "B 2.65 -0.06 0.62", "N 3.80 -0.73 0.07", "B 1.27 2.33 0.62", "N 2.50 1.44 0.55", "B 0.00 4.35 -0.05", "N 1.27 3.66 0.07", "B 3.77 -2.18 -0.05", "B 3.73 2.16 0.17", "N -3.80 -0.73 0.07", "B -3.77 -2.18 -0.05", "N -2.53 -2.93 0.07", "B -2.65 -0.06 0.62", "N -1.68 -0.97 1.18", "B -3.73 2.16 0.16", "N -2.50 1.44 0.55", "B 0.00 -4.31 0.17", "B -1.38 -2.26 0.62", "N 0.00 -2.89 0.55"]}, "run_times": ["relaxation with r²SCAN+rVV10 in our DFT code (2 atoms): 4 s on 8 vCPUs (AMD EPYC).", "starting structures, relaxed by the learned potential PET-MAD-S 1.6 (71 atoms): 75 s on 4 vCPUs (AMD EPYC).", "r²SCAN+rVV10 relaxations in our DFT code, with searches for lower electronic states, 17 runs (71 to 72 atoms): 71 to 225 s each on 16 vCPUs (AMD EPYC).", "a search for resting places and paths, by the learned potential PET-MAD-S 1.6 (72 atoms): 436 s on 8 vCPUs (AMD EPYC).", "r²SCAN+rVV10 climbing elastic band in our DFT code, with a search for lower electronic states at its top (72 atoms): 247 s on 16 vCPUs (AMD EPYC).", "single points in our DFT code, with searches for lower electronic states, by r²SCAN+rVV10, rev-vdW-DF2, RPBE, 4 runs (1 to 72 atoms): 52 to 156 s each on 16 vCPUs (AMD EPYC).", "HSE06+rVV10 single point in our DFT code, started from r²SCAN+rVV10's, with searches for lower electronic states, 4 runs (1 to 72 atoms): 15 to 27 s each on one H200.", "single points in our DFT code, with searches for lower electronic states, by r²SCAN+rVV10 (71 atoms): 31 s on 16 vCPUs (AMD EPYC).", "r²SCAN+rVV10 relaxation of the solid metal in our DFT code (2 atoms): 15 s on 8 vCPUs (AMD EPYC)."]}